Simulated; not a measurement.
{"formula": "HgIn4Te3", "space_group": "Pmn2_1", "property": "electric field gradients and quadrupole couplings", "method": {"name": "r²SCAN+rVV10", "program": "dft", "known_error": "These runs use's own PAW data, which differ from the ground state's."}, "notes": ["The gradients are for atoms at rest. Vzz is the tensor's principal value of largest size. A coupling is the size of eQVzz/h, for the isotope's tabulated quadrupole moment Q (Stone, IAEA, INDC(NDS)-0833, 2021). A site's number counts its element's sites in the structure's order.", "Spin–orbit coupling is left out, which can move the gradients at and beside Hg, In and Te. In our tests it moved some heavy elements' by next to nothing, and Bi's in Bi₂Se₃ by over half.", "We haven't compared a gradient at Hg with measurement, so the known error doesn't cover it."], "caution": "Some of these results are doubtful; see the notes after them.", "structure": {"cell": {"a": 9.494, "b": 8.153, "c": 7.705}, "sites": [["Hg", "2a", 0, 0.1673, 0], ["In", "2a", 0, 0.1502, 0.3524], ["In", "2a", 0, 0.8525, 0.8879], ["In", "4b", 0.2309, 0.3263, 0.8864], ["Te", "2a", 0, 0.8119, 0.5053], ["Te", "4b", 0.246, 0.3334, 0.5028]], "relaxed_in": "r²SCAN+rVV10", "starting_structure": "a calculated one from the Alexandria database"}, "values": {"sites": {"Hg": {"Vzz_1e21_V_per_m2": 5.67, "asymmetry": 0.11, "Vzz_axis": "at 82° to its shortest bond (to In)", "isotope": "201Hg", "quadrupole_coupling_size_MHz": 53.1, "highest_NQR_line_MHz": 26.6}, "In1": {"Vzz_1e21_V_per_m2": -10.1, "asymmetry": 0.17, "isotope": "115In", "quadrupole_coupling_size_MHz": 189, "highest_NQR_line_MHz": 31.4}, "In2": {"Vzz_1e21_V_per_m2": -10.5, "asymmetry": 0.19, "isotope": "115In", "quadrupole_coupling_size_MHz": 197, "highest_NQR_line_MHz": 32.7}, "In3": {"Vzz_1e21_V_per_m2": -11.4, "asymmetry": 0.03, "isotope": "115In", "quadrupole_coupling_size_MHz": 213, "highest_NQR_line_MHz": 35.5}, "Te1": {"Vzz_1e21_V_per_m2": -1.74, "asymmetry": 0.98}, "Te2": {"Vzz_1e21_V_per_m2": -2.4, "asymmetry": 0.56}}}, "ground_state": {"method": "r²SCAN+rVV10", "program": "dft", "energy_above_hull_meV_per_atom": 115, "magnetic_order": "none"}, "notes_on_the_results": {"notes": ["Among the atoms of Hg, Vzz lies along 2 different directions.", "At In1, In2, In3, Te1 and Te2, a coarser mesh of k-points may change the gradient by up to a quarter, or by 0.04 × 10²¹ V/m² where it is small.", "Where the asymmetry is near 1, Vzz's sign and axis say little.", "The remaining notes are on the crystal's structure and ground state.", "The ground state's bands, in r²SCAN+rVV10, touch or overlap only slightly, and that functional can close a real gap."]}, "run_times": {"this_property": ["r²SCAN+rVV10 single point with electric field gradients (16 atoms, 336 k-points): 3.4 min on 4 vCPUs (Intel Xeon).", "r²SCAN+rVV10 single point with electric field gradients on a coarser k-mesh as a check (16 atoms, 160 k-points): 1.8 min on 4 vCPUs (Intel Xeon).", "Together these used 21 vCPU-minutes."]}}